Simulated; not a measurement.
{"material": "HfGa₃ on AlGaN₂(000-1)", "family": "contacts to nitride semiconductors", "design": {"semiconductor": "AlGaN2", "face": "(000-1)", "contact": "HfGa3"}, "name": "HfGa₃ on AlGaN₂(000-1)", "semiconductor": "AlGaN2", "semiconductor_face": "(000-1)", "contact": "HfGa3", "contact_structure": "relaxed from COD 1522705", "contact_space_group": "I4/mmm", "spin": "none, so any magnetic order is left out", "terminating_element": null, "segregated_element": null, "method": "Periodic cells of alternating semiconductor and contact, each with two interfaces and its own orientation of the contact, which takes the strain. The learned potential PET-MAD chose each cell's endings and arrangement. Our DFT code then relaxed all but the semiconductor's middle in r²SCAN (PAW, 480 eV). A barrier joins r²SCAN's Fermi level to the bulk's HSE06 band edges through the electrostatic potential in that middle, with spin–orbit coupling in the valence edge. It is the named face's, and the interface energy is the mean of that face's and the opposite one's. The interface energy is against the bulk semiconductor and the strained contact, whose strain energy is the learned potential's, at the chemical potentials given, which are in the middle of any range that is left free, and against the pure element for any added atoms. That with no reservoir has each cell at the potentials that favour it least, of those that the two crystals allow with the difference between the two mixed elements held as given. A relaxation has settled once its forces are under 0.12 eV/Å and the next step promises under 0.03 eV, or once they are under 0.35 eV/Å and two steps have gained under 0.03 eV.", "check_against_measurements": {"summary": "This method failed its comparison with measurements on such contacts. Against published electron barriers of 13 contacts on GaN and AlN, it was 1.16 eV off (root mean square), though studies of n-type and p-type layers differ by more than that among themselves. Within one study, the difference between two contacts was 1.00 eV off, which is worse than the 0.42 eV of predicting none. AlGaN₂, BN, most compounds and interface energies are unchecked. That comparison came before the search was made to favour stoichiometric faces, and a rerun of most of its cases was still worse than predicting none. The calculated gaps of GaN and AlN are 3.15 and 5.61 eV, against a measured 3.43 (Liu et al., MRS Proceedings) and 6.02 (Physical Review B 82, 075208, 2010). So these values are this method's, and aren't known to be a real contact's.", "properties": {}}, "notes": ["with one cell, the barrier is that of the arrangement found, and another search could give a different one", "across this face the ordered alloy is a stack of pure planes, and each face is tried with only three of its four endings, so which parent compound's layer the contact meets, and a surplus of up to a plane, needn't be a preference", "on this polar face the barrier is rough, as the potential's slope in the semiconductor's middle is followed in a straight line to the face", "every interface is clean and at 0 K; the search lets the outer 3 to 4 Å of each crystal mix, which for a reactive metal can take up most or all of the contact, as that may be only 11 Å thick", "the search is short and can miss the lowest arrangement, and the barriers have no image lowering or band bending", "the k-mesh is shifted to leave out the zone's centre, so states at a band's very edge aren't sampled; a negative barrier means that the Fermi level lies in the band, and its size is rough", "VASP supplied the band edges' small steps from the k-mesh to the true extrema, and the spin–orbit shift", "the two mixed elements' chemical potentials differ as the energies of formation of AlN and GaN do, or as nearly as the contact allows", "in choosing the cells, any more or less N than a stoichiometric face has was priced at whichever end of the semiconductor's range of chemical potentials favours it least", "AlGaN₂ is an ordered crystal, which stands for the alloy with equal parts", "the search could add or remove outer atoms, so the element that meets the contact needn't be the one that usually ends this face"], "electron_barrier_eV": 1.63, "hole_barrier_eV": 2.56, "hse06_band_gap_eV": 4.18, "interface_energy_J_per_m2": 0.46, "interface_energy_with_no_reservoir_J_per_m2": 0.92, "values_are": "means over the cells", "cells_without_a_result": 0, "barrier_standard_error_eV": 0.27, "barrier_standard_error_is": "from the 0.27 eV by which such a contact's cells usually scatter", "chemical_potentials_against_the_elements_eV": {"Al": -2.23, "Ga": -0.28, "N": -1.02, "Hf": -0.82}, "cells": [{"contact_face": "(001)", "contact_strains_percent": [-0.1, -3.9], "area_angstrom2": 42.8, "formula": "Al25Ga44Hf9N51", "electron_barrier_eV": 1.63, "hole_barrier_eV": 2.56, "interface_energy_J_per_m2": 0.46, "rough_electron_barrier_at_the_opposite_face_eV": 1.15, "k_mesh": [6, 4, 1], "largest_force_eV_per_angstrom": 0.048, "relaxation_settled": true, "thickest_mixed_layer_angstrom": 0.1, "contact_atoms": 33, "contact_atoms_over_3.6_angstrom_from_the_semiconductors": 14, "structure_from_the_learned_potential": {"lattice_angstrom": [[4.718, 2.724, 0.0], [-6.291, 5.448, 0.0], [1.673, -0.445, 37.133]], "species": ["Ga", "Ga", "Ga", "Ga", "Ga", "Ga", "Hf", "Hf", "Hf", "Ga", "Ga", "N", "N", "N", "N", "N", "Al", "Al", "Al", "Al", "Al", "N", "N", "N", "N", "N", "Ga", "Ga", "Ga", "Ga", "Ga", "N", "N", "N", "N", "N", "Al", "Al", "Al", "Al", "Al", "N", "N", "N", "N", "N", "Ga", "Ga", "Ga", "Ga", "Ga", "N", "N", "N", "N", "N", "Al", "Al", "Al", "Al", "Al", "N", "N", "N", "N", "N", "Ga", "Ga", "Ga", "Ga", "Ga", "N", "N", "N", "N", "N", "Al", "Al", "Al", "Al", "Al", "N", "N", "N", "N", "N", "Ga", "Ga", "Ga", "Ga", "Ga", "N", "N", "N", "N", "N", "Al", "Al", "Al", "Al", "Al", "N", "N", "N", "N", "N", "Ga", "Ga", "Ga", "Ga", "Hf", "N", "Ga", "Hf", "Hf", "Ga", "Ga", "Ga", "Ga", "Ga", "Ga", "Ga", "Ga", "Ga", "Ga", "Ga", "Hf", "Hf", "Hf"], "cartesian_positions_angstrom": [[0.917, 5.069, -15.738], [-1.49, 3.701, -15.741], [-2.725, 5.909, -15.604], [2.195, 2.854, -15.594], [-5.055, 4.551, -15.588], [-0.168, 1.506, -15.573], [-4.703, 6.357, -13.351], [0.045, 3.617, -13.325], [-3.133, 3.668, -13.307], [-1.579, 6.423, -13.198], [3.202, 3.59, -13.179], [-0.031, 5.451, -12.4], [-1.572, 2.692, -12.393], [0.01, 0.002, -12.344], [-3.13, 5.476, -12.336], [1.605, 2.718, -12.338], [-0.007, 5.447, -10.461], [-1.571, 2.714, -10.457], [-6.287, 5.445, -10.444], [-3.141, 5.454, -10.429], [1.582, 2.718, -10.429], [-3.147, 3.624, -9.929], [-0.002, 3.629, -9.926], [3.149, 3.632, -9.904], [-1.567, 6.353, -9.904], [-4.717, 6.353, -9.896], [-3.145, 3.628, -7.927], [-0.001, 3.632, -7.926], [-1.57, 6.355, -7.919], [3.148, 3.632, -7.919], [1.572, 0.906, -7.913], [0.003, 5.446, -7.284], [-1.572, 2.725, -7.285], [-3.143, 5.443, -7.284], [1.571, 2.725, -7.283], [-0.001, -0.002, -7.278], [-3.143, 5.446, -5.376], [-1.571, 2.724, -5.376], [0.002, 5.447, -5.376], [0.001, -0.001, -5.373], [1.573, 2.724, -5.376], [-4.717, 6.355, -4.817], [-3.144, 3.63, -4.816], [-1.572, 6.354, -4.816], [3.145, 3.631, -4.816], [-0.0, 3.631, -4.816], [-4.718, 6.356, -2.846], [-3.145, 3.632, -2.846], [-1.573, 6.356, -2.846], [3.145, 3.632, -2.846], [0.0, 3.632, -2.846], [-3.145, 5.448, -2.178], [-1.573, 2.724, -2.178], [0.0, 5.448, -2.178], [0.0, 0.0, -2.178], [1.573, 2.724, -2.178], [-3.145, 5.448, -0.286], [-1.573, 2.724, -0.286], [0.0, 5.448, -0.286], [0.0, 0.0, -0.286], [1.573, 2.724, -0.286], [-4.718, 6.356, 0.286], [-3.145, 3.632, 0.286], [-1.573, 6.356, 0.286], [3.145, 3.632, 0.286], [0.0, 3.632, 0.286], [-4.718, 6.356, 2.252], [-3.145, 3.632, 2.252], [-1.573, 6.356, 2.252], [3.145, 3.632, 2.252], [0.0, 3.632, 2.252], [-3.145, 5.448, 2.919], [-1.573, 2.724, 2.919], [0.0, 5.448, 2.919], [0.0, 0.0, 2.919], [1.573, 2.724, 2.919], [-3.144, 5.448, 4.805], [-1.571, 2.724, 4.804], [0.002, 5.446, 4.809], [-0.001, 0.002, 4.804], [1.572, 2.724, 4.808], [-4.72, 6.354, 5.39], [-3.142, 3.631, 5.392], [-1.573, 6.359, 5.387], [3.145, 3.634, 5.393], [-0.002, 3.628, 5.397], [-1.578, 6.363, 7.333], [3.147, 3.642, 7.342], [-3.139, 3.629, 7.342], [-4.718, 6.355, 7.339], [-0.005, 3.625, 7.353], [-0.006, 5.453, 7.997], [1.585, 2.724, 8.015], [-3.144, 5.447, 8.013], [-0.006, 0.005, 8.033], [-1.579, 2.72, 8.063], [-0.001, 5.438, 9.862], [1.596, 2.717, 9.886], [-3.164, 5.448, 9.887], [0.011, 0.017, 9.908], [-1.575, 2.741, 9.956], [0.027, 3.642, 10.436], [-1.579, 6.343, 10.461], [-4.706, 6.352, 10.477], [-3.186, 3.647, 10.484], [3.158, 3.631, 10.598], [0.308, 3.466, 12.392], [-1.519, 6.44, 12.379], [-3.423, 3.654, 12.43], [1.437, 1.11, 12.506], [3.19, 3.698, 12.736], [-1.546, 3.004, 12.876], [-3.127, 6.456, 14.47], [-5.123, 4.502, 14.659], [-1.727, 3.852, 14.751], [0.914, 4.685, 14.773], [-0.195, 1.429, 15.255], [1.604, 0.952, 17.022], [-1.043, 5.581, 17.021], [-2.18, 1.888, 17.001], [3.885, 2.276, 17.02], [-3.464, 4.17, 17.033], [0.237, 3.29, 17.03], [2.058, 2.82, 19.409], [-5.27, 4.63, 19.552], [-1.608, 3.722, 19.104], [0.746, 5.094, 19.249], [-0.289, 1.435, 19.228], [-2.917, 6.0, 19.271]]}, "structure_relaxed_in_r2scan": {"lattice_angstrom": [[4.718, 2.724, 0.0], [-6.291, 5.448, 0.0], [1.693, -0.49, 37.136]], "species": ["Ga", "Ga", "Ga", "Ga", "Ga", "Ga", "Hf", "Hf", "Hf", "Ga", "Ga", "N", "N", "N", "N", "N", "Al", "Al", "Al", "Al", "Al", "N", "N", "N", "N", "N", "Ga", "Ga", "Ga", "Ga", "Ga", "N", "N", "N", "N", "N", "Al", "Al", "Al", "Al", "Al", "N", "N", "N", "N", "N", "Ga", "Ga", "Ga", "Ga", "Ga", "N", "N", "N", "N", "N", "Al", "Al", "Al", "Al", "Al", "N", "N", "N", "N", "N", "Ga", "Ga", "Ga", "Ga", "Ga", "N", "N", "N", "N", "N", "Al", "Al", "Al", "Al", "Al", "N", "N", "N", "N", "N", "Ga", "Ga", "Ga", "Ga", "Ga", "N", "N", "N", "N", "N", "Al", "Al", "Al", "Al", "Al", "N", "N", "N", "N", "N", "Ga", "Ga", "Ga", "Ga", "Hf", "N", "Ga", "Hf", "Hf", "Ga", "Ga", "Ga", "Ga", "Ga", "Ga", "Ga", "Ga", "Ga", "Ga", "Ga", "Hf", "Hf", "Hf"], "cartesian_positions_angstrom": [[0.936, 5.052, -15.726], [-1.474, 3.724, -15.732], [-2.704, 5.979, -15.634], [2.256, 2.835, -15.635], [-5.075, 4.564, -15.608], [-0.16, 1.472, -15.588], [-4.691, 6.364, -13.345], [0.065, 3.634, -13.329], [-3.116, 3.684, -13.328], [-1.555, 6.41, -13.251], [3.209, 3.623, -13.242], [-0.004, 5.461, -12.382], [-1.561, 2.716, -12.386], [0.004, -0.001, -12.368], [-3.131, 5.484, -12.324], [1.615, 2.718, -12.332], [-0.007, 5.453, -10.481], [-1.572, 2.717, -10.482], [-6.293, 5.446, -10.484], [-3.143, 5.457, -10.45], [1.582, 2.721, -10.454], [-3.145, 3.628, -9.909], [-0.002, 3.634, -9.911], [3.15, 3.634, -9.898], [-1.569, 6.359, -9.895], [-4.723, 6.354, -9.886], [-3.145, 3.629, -7.938], [-0.002, 3.633, -7.94], [-1.571, 6.358, -7.932], [3.148, 3.633, -7.934], [1.569, 0.906, -7.928], [0.001, 5.447, -7.276], [-1.572, 2.725, -7.277], [-3.144, 5.446, -7.277], [1.572, 2.726, -7.277], [-0.002, -0.001, -7.27], [-3.145, 5.447, -5.38], [-1.572, 2.724, -5.38], [0.001, 5.448, -5.38], [-0.0, -0.0, -5.376], [1.572, 2.725, -5.38], [-4.717, 6.356, -4.81], [-3.145, 3.631, -4.81], [-1.573, 6.355, -4.809], [3.145, 3.632, -4.809], [-0.0, 3.632, -4.81], [-4.718, 6.356, -2.846], [-3.145, 3.632, -2.846], [-1.573, 6.356, -2.846], [3.145, 3.632, -2.846], [0.0, 3.632, -2.846], [-3.145, 5.448, -2.178], [-1.573, 2.724, -2.178], [0.0, 5.448, -2.178], [0.0, 0.0, -2.178], [1.573, 2.724, -2.178], [-3.145, 5.448, -0.286], [-1.573, 2.724, -0.286], [0.0, 5.448, -0.286], [0.0, 0.0, -0.286], [1.573, 2.724, -0.286], [-4.718, 6.356, 0.286], [-3.145, 3.632, 0.286], [-1.573, 6.356, 0.286], [3.145, 3.632, 0.286], [0.0, 3.632, 0.286], [-4.718, 6.356, 2.252], [-3.145, 3.632, 2.252], [-1.573, 6.356, 2.252], [3.145, 3.632, 2.252], [0.0, 3.632, 2.252], [-3.145, 5.448, 2.919], [-1.573, 2.724, 2.919], [0.0, 5.448, 2.919], [0.0, 0.0, 2.919], [1.573, 2.724, 2.919], [-3.146, 5.448, 4.813], [-1.571, 2.725, 4.811], [0.001, 5.446, 4.817], [0.0, 0.002, 4.811], [1.572, 2.725, 4.816], [-4.719, 6.356, 5.385], [-3.142, 3.631, 5.382], [-1.573, 6.36, 5.378], [3.146, 3.635, 5.384], [-0.002, 3.629, 5.394], [-1.576, 6.363, 7.338], [3.146, 3.642, 7.346], [-3.136, 3.628, 7.345], [-4.716, 6.357, 7.349], [-0.005, 3.623, 7.364], [-0.003, 5.453, 7.98], [1.586, 2.726, 8.003], [-3.141, 5.445, 7.993], [-0.006, 0.006, 8.009], [-1.58, 2.718, 8.046], [0.002, 5.437, 9.86], [1.596, 2.718, 9.897], [-3.163, 5.449, 9.885], [0.006, 0.02, 9.903], [-1.575, 2.736, 9.968], [0.024, 3.644, 10.408], [-1.576, 6.346, 10.431], [-4.706, 6.35, 10.432], [-3.184, 3.651, 10.465], [3.159, 3.624, 10.572], [0.308, 3.429, 12.379], [-1.441, 6.461, 12.339], [-3.436, 3.664, 12.424], [1.377, 1.073, 12.465], [3.19, 3.672, 12.731], [-1.575, 2.977, 12.832], [-3.096, 6.419, 14.354], [-5.101, 4.478, 14.62], [-1.692, 3.808, 14.697], [0.986, 4.595, 14.774], [-0.157, 1.413, 15.239], [1.645, 0.936, 16.976], [-1.021, 5.523, 16.966], [-2.132, 1.816, 17.012], [3.87, 2.241, 16.989], [-3.4, 4.111, 16.99], [0.28, 3.243, 17.044], [2.094, 2.775, 19.396], [-5.269, 4.561, 19.187], [-1.591, 3.669, 19.183], [0.764, 5.04, 19.238], [-0.249, 1.395, 19.231], [-2.915, 5.941, 19.241]]}}], "notes_on_the_results": {"notes": ["the search could add or remove atoms at the chemical potentials given, as if from a reservoir, and the interface energy includes what that gained; had the two crystals been their only source, with pure elements left over or the alloy's proportions shifted, the same cells would give 0.92 J/m², or less if those elements reacted in turn"]}, "run_times": ["structure search with the learned potential PET-MAD, 2 runs (76 to 129 atoms): 623 to 1,012 s each on 16 vCPUs (AMD EPYC).", "r²SCAN relaxation in our DFT code (129 atoms): 360 s on 16 vCPUs (AMD EPYC).", "r²SCAN single point in our DFT code (129 atoms): 752 s on 16 vCPUs (AMD EPYC)."]}